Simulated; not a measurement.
{"material": "amorphous Ge₂₀Ag₆Te₇₄", "family": "selector and phase-change alloys", "design": {"base": "Te", "second": "Ag", "second_percent": 6, "third": "Ge", "third_percent": 20, "fourth": null, "fourth_percent": 0}, "nominal_atomic_percent": {"Ag": 6.0, "Ge": 20.0, "Te": 74.0}, "method": "One cell of this glass, which learned potentials quenched from the melt and DFT then relaxed. One cell's values scatter about the glass's. The melts were cooled under a load, which was chosen to bring six trial glasses near their measured densities. So fast a quench leaves more disorder than a real glass has, and the composition may really crystallise or unmix. VASP then calculated the cells in r²SCAN+rVV10 at one k-point, without spin. A cell counts as relaxed if no force is over 0.15 eV/Å. A learned potential proposes how the ions follow a strain or a field, and directions in which it slides are pinned. That can leave one cell's modulus a fifth too high. The moduli are Voigt's averages, an upper bound. Neighbours are counted within 0.4 Å of the sum of their covalent radii but not across four-membered rings, and their means are over the atoms. The mean bond length averages each kind of bond's median. The formation energy is from the elements' crystals and molecules, whose runs had their own cutoff and k-meshes, with no correction. The electrons' responses are plain r²SCAN's. The spectrum is of independent electrons on a finer mesh, with the empty bands raised by HSE06's shift. Tauc's line is fitted where α is 100,000 to 400,000 per cm. The index is at 1550 nm, from that spectrum alone. The index leaves out the defects' absorption, below the Tauc gap or under 0.25 eV in r²SCAN. A nearly gapless cell's index can be a fifth from the others'.", "check_against_measurements": {"summary": "Against measurements on chalcogenide films and glasses, this method's mean error, and its root-mean-square error in a change, were: density 3% low and 4% (32 cases, and 1 with no value); Young's modulus 14% low and 20% (32 cases); index 7% high and 11% (18 cases); dielectric constant κ 4% high and 24% (8 cases, and 2 with no value); Tauc gap 22% low and 29% (27 cases). Over amorphous materials of all sorts, they were 1% high and 2% for 50 bond lengths, and 1% high and 13% for 53 coordination numbers. Between like materials the Tauc gap did no better than predicting no change. There were too few cases to judge dielectric constant κ. No formation energy or thermal conductivity was compared.", "properties": {"density": {"bar": "met", "least_change_taken_as_resolved": "10%"}, "Young's modulus": {"bar": "missed, with an error in a change of 20%, against a bar of 13% and 44% for predicting no change", "least_change_taken_as_resolved": "22%"}, "refractive index": {"bar": "missed, with an error in a change of 11%, against a bar of 3.5% and 22% for predicting no change", "least_change_taken_as_resolved": "13%"}, "mean bond length": {"bar": "missed, with an error in a change of 2.7% among films, against a bar of 2% and 22% for predicting no change", "least_change_taken_as_resolved": "4%"}, "mean coordination number": {"bar": "missed, with an error in a change of 13% (15% among films), against a bar of 10% and 69% for predicting no change", "least_change_taken_as_resolved": "17%"}}, "failed": {"Tauc gap, between like materials": "an error in a change of 29%, against a bar of 9% and 24% for predicting no change"}}, "atoms_in_the_cell": {"Ag": 6, "Ge": 20, "Te": 74}, "density_g_per_cm3": 5.872, "youngs_modulus_gpa": 22.277, "mean_coordination": 2.96, "mean_bond_length_angstrom": 2.826, "formation_energy_ev_per_atom": 0.083, "bulk_modulus_gpa": 19.702, "shear_modulus_gpa": 8.493, "failures": [], "structure_from_the_learned_potential": {"cubic_cell_side_angstrom": 14.606, "positions_angstrom": {"Ag": [[2.756, 7.224, 5.048], [3.586, 4.995, 7.211], [6.143, 1.511, 5.209], [7.137, 10.724, 2.382], [5.47, 6.407, 5.65], [3.045, 12.305, 5.763]], "Ge": [[9.027, 4.512, 0.612], [13.184, 13.701, 10.932], [9.421, 10.368, 13.951], [3.805, 0.093, 11.536], [14.598, 1.562, 4.293], [6.016, 12.101, 12.793], [10.426, 2.151, 2.695], [2.833, 4.65, 13.594], [13.819, 1.29, 1.613], [1.769, 7.719, 7.405], [5.96, 1.996, 2.313], [14.484, 4.499, 6.415], [6.92, 6.017, 12.137], [12.74, 12.377, 14.244], [11.67, 1.802, 6.201], [9.541, 5.253, 9.419], [7.343, 14.224, 9.476], [12.04, 1.005, 12.682], [9.911, 8.659, 3.406], [1.72, 7.773, 10.668]], "Te": [[8.444, 7.699, 9.309], [5.562, 1.198, 8.127], [5.875, 13.435, 4.595], [14.173, 8.315, 14.431], [8.453, 12.94, 3.571], [10.55, 13.727, 13.984], [9.108, 1.644, 5.733], [9.959, 1.891, 11.057], [8.492, 8.634, 1.234], [6.143, 3.467, 11.432], [12.016, 2.89, 0.466], [6.459, 4.093, 4.097], [11.343, 7.102, 6.85], [3.98, 13.416, 8.178], [1.932, 4.516, 4.544], [1.075, 0.029, 10.587], [0.164, 2.513, 11.428], [4.178, 6.783, 12.102], [2.511, 6.791, 1.276], [9.302, 13.4, 6.331], [3.386, 0.65, 14.15], [0.562, 6.196, 12.678], [12.82, 10.534, 1.434], [0.096, 14.113, 14.442], [9.597, 4.426, 12.219], [5.553, 6.524, 8.429], [0.512, 11.017, 5.066], [9.04, 4.963, 3.382], [11.751, 6.923, 2.695], [10.908, 8.661, 10.395], [13.154, 12.767, 8.416], [10.005, 13.885, 9.195], [1.51, 5.597, 8.98], [2.281, 14.38, 3.987], [6.302, 11.881, 8.979], [9.942, 4.731, 6.787], [12.799, 14.241, 5.065], [6.866, 12.874, 0.547], [8.329, 1.887, 0.941], [10.136, 10.548, 6.938], [12.724, 2.24, 8.578], [7.086, 3.974, 8.805], [12.349, 6.146, 9.722], [7.002, 14.431, 12.07], [3.557, 2.513, 6.063], [3.605, 11.947, 11.953], [13.508, 7.405, 4.805], [14.343, 8.951, 8.777], [0.599, 1.958, 7.212], [3.783, 9.065, 8.685], [12.475, 5.077, 12.349], [10.485, 8.043, 13.083], [1.5, 10.06, 13.344], [4.018, 8.747, 14.113], [11.21, 10.707, 4.365], [6.632, 5.625, 0.188], [5.099, 3.07, 14.477], [12.619, 3.568, 4.516], [4.501, 10.084, 2.815], [4.872, 7.293, 2.976], [1.481, 2.836, 0.896], [7.241, 9.814, 12.348], [0.577, 12.507, 2.652], [8.034, 7.714, 5.051], [4.514, 13.698, 2.046], [9.036, 11.374, 10.499], [0.992, 11.451, 8.775], [1.087, 8.849, 3.388], [2.973, 3.251, 11.184], [11.508, 14.177, 2.506], [4.292, 9.776, 5.864], [0.229, 5.039, 2.103], [7.259, 10.086, 6.306], [13.386, 11.26, 12.0]]}}, "structure_relaxed_by_dft": {"cubic_cell_side_angstrom": 14.834, "positions_angstrom": {"Ag": [[2.462, 7.548, 5.289], [3.664, 4.957, 7.49], [6.352, 1.358, 5.316], [7.181, 10.837, 2.158], [5.174, 6.806, 5.895], [3.173, 12.558, 5.766]], "Ge": [[9.171, 4.551, 0.666], [13.344, 13.967, 10.926], [9.548, 10.495, 14.011], [3.885, 14.799, 11.862], [0.074, 1.634, 4.417], [6.106, 12.286, 13.027], [10.622, 2.185, 2.788], [2.865, 4.576, 13.948], [13.954, 1.325, 1.611], [1.526, 7.842, 7.711], [6.014, 2.03, 2.426], [14.739, 4.48, 6.631], [6.957, 6.14, 12.315], [12.933, 12.703, 14.484], [11.877, 1.887, 6.226], [9.59, 5.405, 9.552], [7.311, 14.497, 9.534], [12.232, 1.111, 13.068], [10.009, 8.79, 3.315], [1.704, 7.672, 11.017]], "Te": [[8.664, 7.886, 9.363], [5.579, 1.302, 8.115], [6.033, 13.552, 4.568], [14.191, 8.577, 14.787], [8.596, 12.894, 3.579], [10.714, 14.046, 14.38], [9.343, 1.602, 5.387], [10.2, 1.863, 11.322], [8.609, 8.763, 1.09], [6.297, 3.529, 11.615], [12.238, 2.962, 0.324], [6.598, 4.047, 4.211], [11.845, 6.932, 6.866], [3.957, 13.762, 8.178], [1.931, 4.85, 4.694], [1.121, 14.752, 10.799], [0.217, 2.425, 11.614], [4.246, 6.709, 12.433], [3.0, 6.756, 1.591], [9.556, 13.615, 6.252], [3.533, 0.72, 14.451], [0.556, 6.338, 13.219], [13.004, 10.869, 1.494], [0.113, 14.396, 14.675], [9.909, 4.476, 12.228], [5.488, 6.666, 8.66], [0.653, 11.299, 5.01], [9.164, 5.006, 3.429], [11.844, 7.022, 2.583], [11.025, 8.943, 10.456], [13.569, 12.799, 8.492], [9.962, 14.117, 9.274], [1.457, 5.575, 9.139], [2.474, 14.625, 3.884], [6.286, 12.136, 8.994], [10.236, 4.736, 7.045], [13.069, 14.556, 5.15], [7.068, 13.081, 0.517], [8.425, 1.919, 1.117], [10.143, 10.723, 6.928], [13.051, 2.186, 8.605], [7.219, 4.081, 8.983], [12.578, 6.41, 9.843], [7.085, 14.591, 12.184], [3.67, 2.766, 5.879], [3.648, 12.105, 12.301], [13.835, 7.578, 4.437], [14.552, 9.059, 9.405], [0.767, 1.96, 7.235], [3.702, 9.029, 8.922], [12.757, 5.263, 12.528], [10.615, 8.194, 13.097], [1.006, 10.334, 13.46], [3.966, 8.569, 14.505], [11.319, 10.833, 4.346], [6.784, 5.691, 0.154], [5.247, 3.167, 14.708], [12.943, 3.651, 4.546], [4.72, 10.067, 3.099], [5.429, 7.364, 3.186], [1.449, 2.973, 1.108], [7.3, 9.998, 12.477], [0.619, 12.852, 2.608], [8.156, 7.859, 5.046], [4.608, 13.771, 2.016], [9.024, 11.604, 10.496], [1.126, 11.517, 9.007], [1.212, 9.126, 3.364], [2.927, 3.234, 11.528], [11.756, 14.467, 2.574], [4.249, 9.88, 6.106], [0.054, 5.13, 2.074], [7.305, 10.196, 6.427], [13.443, 11.506, 12.202]]}}, "run_times": ["melt and quench on the learned potential PET-MAD-S 1.6 (with VASP's single points, to correct its pressure), 6 runs (100 atoms): 4,336 to 9,867 s each on 4 vCPUs (AMD EPYC).", "r²SCAN+rVV10 relaxation in VASP, 6 runs (100 atoms): 749 to 1,883 s each on 16 vCPUs (AMD EPYC, Intel Xeon).", "r²SCAN response to a field in VASP, with no result, 3 runs: 76 to 161 s each on 16 vCPUs (AMD EPYC, Intel Xeon).", "r²SCAN+rVV10 elastic constants in VASP, 6 runs (100 atoms): 759 to 2,545 s each on 16 vCPUs (AMD EPYC, Intel Xeon).", "HSE06 levels in VASP, 4 runs (100 atoms): 263 to 311 s each on 16 vCPUs (AMD EPYC, Intel Xeon).", "r²SCAN optical spectrum in VASP, 4 runs (100 atoms): 589 to 1,841 s each on 16 vCPUs (AMD EPYC, Intel Xeon).", "r²SCAN response to a field in VASP (100 atoms): 5,173 s on 16 vCPUs (AMD EPYC).", "r²SCAN+rVV10 force constants in VASP (100 atoms): 1,012 s on 16 vCPUs (AMD EPYC)."]}